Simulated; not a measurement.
{"formula": "RbTlCoO3", "space_group": "P-1", "property": "effective masses", "method": {"name": "r²SCAN+U without spin–orbit coupling or phonons, as the bare bands' conductivity masses, averaged over each edge's carriers at 300 K", "program": "The DFT code and BoltzTraP2 26.3.1"}, "notes": ["A carrier's mass is the harmonic mean over directions.", "The distance to the next band is the least at one k-point, among the states within 0.1 eV of the edge.", "The moments are held in their order, which a real crystal may have lost at 300 K. Another order, even of nearly the same energy, can halve or double a heavy mass.", "Values are capped at 50 mₑ. A heavier mass is only rough, and the interpolation's noise can make it far too light.", "These masses can depend strongly on the U, and with the same U two codes differed by a quarter in one of our tests. Real carriers in such a crystal may hop as small polarons, which are left out.", "The remaining notes are on the crystal's structure and ground state.", "In our tests on oxides, the gap in r²SCAN with a U missed measured ones by 0.5 eV on average, and was about as often too wide as too narrow.", "r²SCAN+U can choose the wrong magnetic order, or give one to a crystal that really has none."], "caution": "Some of these results are doubtful; see the notes after them.", "values": {"electron_mass_mₑ": 0.51, "electron_masses_by_direction_mₑ": {"at 11° from the normal to the bc plane": 0.41, "at 11° from the normal to the ab plane": 0.55, "at 6° from b": 0.62}, "electron_density_of_states_mass_mₑ": 0.51, "effective_density_of_conduction_states_at_300_K_per_cm3": 9e+18, "distance_to_the_next_conduction_band_of_its_spin_eV": 1.45, "hole_mass_mₑ": 11, "hole_masses_by_direction_mₑ": {"at 2° from a": 4.7, "at 6° from [01−1]": 17, "at 14° from [011]": "over 50"}, "hole_density_of_states_mass_mₑ": 12, "effective_density_of_valence_states_at_300_K_per_cm3": 1e+21, "distance_to_the_next_valence_band_of_its_spin_eV": 0.01}, "structure": {"cell": {"a": 3.447, "b": 6.804, "c": 9.51, "alpha": 73.57, "beta": 88.67, "gamma": 89.96}, "sites": [["Rb", "2i", 0.2354, 0.1609, 0.3017], ["Tl", "2i", 0.2584, 0.3695, 0.6479], ["Co", "2i", 0.2472, 0.8547, 0.0764], ["O", "2i", 0.2197, 0.585, 0.2127], ["O", "2i", 0.2586, 0.0331, 0.8689], ["O", "2i", 0.2752, 0.7071, 0.4877]], "relaxed_in": "r²SCAN+U (U = 2.3 eV on Co)", "starting_structure": "a calculated one from the Alexandria database"}, "ground_state": {"method": "r²SCAN+U", "program": "dft", "energy_above_hull_meV_per_atom": 94, "magnetic_order": "antiferromagnetic"}, "notes_on_the_results": {"notes": ["Holes: 4.71 mₑ at 2° from a, 16.6 at 6° from [01−1] and 120 at 14° from [011], with a harmonic mean of 10.7. Their density-of-states mass, with all bands and valleys, is 11.8 mₑ. At the edge's own wavevector, the next band of its spin lies 0.03 eV lower. Among the states within 0.1 eV of the edge, that vertical distance falls to about 0.01 eV.", "The gap of these bands, 0.77 eV, is well under HSE06's, 1.43, but HSE06 can overstate the gaps of such compounds, so either may be the nearer.", "The magnetic cell is twice as large as the crystal's primitive cell. That folds the bands, so the next band can be the same one, brought from another wavevector.", "The remaining notes are on the crystal's structure and ground state.", "The crystal's relaxation began in space group P2_1/m with 12 atoms in the primitive cell, and didn't keep that symmetry."], "on_the_method": {"known_error": "We have no test on magnets or on bands as narrow as its holes', whose masses depend strongly on the functional and the U, and whose real carriers often hop as small polarons."}}, "run_times": {"this_property": ["r²SCAN+U single point with band energies, 5 runs (24 atoms, 90 k-points, spin-polarised): from 50 s (bands at 61 k-points) to 2.3 min (bands at 320 k-points) on 16 vCPUs (Intel Xeon), summing to 8.9 min.", "BoltzTraP2, band interpolation and Boltzmann transport (24 atoms, 10 bands, 571 irreducible k-points): 6 s on 4 vCPUs (AMD EPYC).", "Together these used 2.4 vCPU-hours."]}}